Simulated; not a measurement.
{"title": "the dangling bond of (*Ge)₂(*GeH)Ge• taking Cl from CCl₄, on Ge(100)-(2×1), with one H on each dimer atom", "sort": "a dangling bond's halogenation", "process": "chemical etching, by neutral molecules or atoms in a vacuum, with no ions, light or solvent", "equation": "(*Ge)₂(*GeH)Ge• + CCl₄(g) → (*Ge)₂(*GeH)GeCl + CCl₃(g)", "notation": "A star marks an atom that is bound to the rest of the solid, a dot a dangling bond, and (g) one molecule or atom in the gas.", "surface": "Ge(100)-(2×1), with one H on each dimer atom. On the reacting Ge atom, H was taken off, which leaves a dangling bond.", "molecules": ["CCl₄, carbon tetrachloride"], "series": [{"series": "A dangling bond takes a halogen from a molecule (the surface: Ge(100)-(2×1), with one H on each dimer atom; the site: 1; the atom's end groups: none; the atom's bonds to the solid: 3)", "what_changes": "the etchant", "here": "CCl₄"}, {"series": "A dangling bond takes a halogen from a molecule (the etchant: CCl₄; the atom's end groups: none; the atom's bonds to the solid: 3)", "what_changes": "the surface and its site", "here": "Ge(100)-(2×1), with one H on each dimer atom; site 1; (*Ge)₂(*GeH)Ge"}], "method": {"slab": "The slab was cut from the bulk crystal, with 7 atomic layers and an H-capped back. The lowest 2 layers and their H are held. For this record DFT relaxed all but the 32 held atoms of the slab's 79 (Ge₅₆H₂₃), in a periodic cell of 11.31 by 11.31 Å at 90° (1.28 nm²) that is 27.5 Å high. The cell's sides and the held atoms' places were set beforehand, with our DFT code, another plane-wave PAW code.", "dft": "Plane-wave PAW DFT in VASP 6.6.1, with a cutoff of 500 eV, a 2×2 mesh of k-points shifted from Γ by 0.5 and 0.5 of a step, Gaussian smearing of 0.01 eV and a dipole correction. Each gas is one molecule in a box, at the same cutoff. The PAW datasets are VASP's C_GW_new, Cl_h, Ge_GW, Ge_d and H_GW, whose projectors are applied in real space on slabs. Of an element's two, the one with the d shell as valence is for its atoms in the bonds that the search named, those that leave, those bound to N, O or F before the step, and a gas's. Structures were converged on r²SCAN+rVV10's own forces, to 0.045 eV/Å unless a doubt says otherwise, by our optimiser, in which a learned potential only chooses the next point. A few later relaxations took BFGS steps instead. Each energy is then a single point from a fresh start, with its total moment held at a whole number. Where a closed shell on a slab had orbitals that polarise easily, or a narrow gap, a start with opposed moments was tried too, and a triplet if that won, if the gap was narrow or, in r²SCAN+rVV10, if one atom had filled and empty levels close together. A molecule with a small gap was tried at other total moments. Other methods began from r²SCAN+rVV10's moments, and on a slab kept an open shell's total. The lowest state is given, and that search can miss a lower one. The values in HSE06-D3(BJ), rev-vdW-DF2 and RPBE are such single points on r²SCAN+rVV10's structures, and not those methods' own minima or saddles. RPBE has no dispersion term, so can put a state that dispersion binds, as it does a large adsorbed molecule, far too high. Short launches in RPBE start each run, seed its spins, and print the charges of r²SCAN+rVV10's orbitals, which they then hold still. Their energies and forces, of which VASP can warn, aren't used. HSE06's exact exchange is on VASP's coarser grid (PRECFOCK = Fast), which by an estimate puts about 1% of such cases off by 0.02 to 0.05 eV, or over 10% of a small value.", "search": "Paths were searched with the potential PET-MAD (PET-MAD-S 1.6, learned from r²SCAN without spin), with D3(BJ) added. From 1 choice of reacting atoms it relaxed 112 poses with the bonds half made, tried to climb from 16 of them to saddles, and drove the bonds from 10 other starts, and found 26 paths, repeats included. 4 of the lowest paths were then tried in DFT. The record gives one that runs downhill from the gas if there is one, and otherwise the lowest, preferring those without side reactions. Each saddle has a negative curvature in DFT, and was followed down on both sides. A lower path, or another reaction altogether, may exist. Any barrier between the gas and the path's start wasn't searched for in DFT. Beside those counts, a second search from 40 new starts, with another learned potential, offered DFT one further path. The lowest product was also sought by a second search, from new starts. DFT also relaxed an adsorbed form that was built from a like step's. That gave the adsorbed complex.", "clusters": "A value “on a cluster” is the slab's in HSE06-D3(BJ), plus the named method's less HSE06-D3(BJ)'s on CH9Cl4Ge4, which is cut from each structure around the reacting atoms, with H on its 8 cut bonds. A gas is its own cluster. Those runs are PySCF's, all-electron and scalar-relativistic (X2C), with density fitting and no counterpoise correction. The functionals are in x2c-TZVPPall with added diffuse functions, and the VV10 and rVV10 terms are evaluated on densities that were converged without them. Whatever the cluster leaves out, such as most of a molecule's binding by dispersion, stays the hybrid's. As a test of the cut, the change from r²SCAN+rVV10 to HSE06-D3(BJ) in the reaction energy differs by 0.00 eV between cluster and slab, or 0% of that value. In six steps of deposition, ωB97M-V's values on a cluster lay a mean 0.07 eV (6%) from its values on the whole slab in our DFT code, mostly binding more, and 0.19 eV (25%) for one adsorption.", "zero_point_terms": "They are harmonic, from the vibrations of 10 atoms at and around the reacting bonds, with all the others held. DFT's are from central differences of 0.03 Å, which soften the turning of an X–H, so that a free H₂'s or HF's reads up to about 200i cm⁻¹. "}, "known_errors": ["For five abstractions of H from silanes and germane by H or Br atoms in the gas, whose measured activation energies are 0.03 to 0.22 eV, r²SCAN+rVV10 and HSE06-D3(BJ) gave no barrier, and CCSD(T) on r²SCAN+rVV10's paths was 67% too low, so all missed our mark. These checks, and any counts of repeated searches, are from calculations in our DFT code, another code. The quickest 26 of 28 steps that were searched afresh in both codes had the same sort of outcome, though in one a search found only a part of the path. Their r²SCAN+rVV10 barriers and other energies differed by a mean 0.018 eV (under 2%), and by at most 0.05 eV but for two reaction energies (0.13 and 0.28 eV), whose searches probably found different products. The other 2 weren't compared.", "In a random 44 steps with a whole barrier, a harder search from another seed moved that by a mean 0.04 eV (3%), and lowered no highest saddle by over 0.05 eV, but in two it found only a barrier 0.3 or 0.5 eV (5 or 48%) higher. Of eight with a partial or stray path, it lowered one by 1.05 eV (75% of those barriers' mean). Of 11 with no barrier, it gave a saddle in one. ", "Energies are electronic ones, extrapolated to no smearing, with no zero-point, thermal or entropy terms and no spin–orbit coupling. They hold for this slab and coverage, and the slab's size wasn't varied for this case."], "doubts": ["Semilocal DFT spreads an unpaired electron too widely, which usually lowers a radical's barriers, and can remove them."], "reacting_bonds": {"mechanism_searched": "The reacting Ge atom takes Cl from the molecule, whose rest leaves as a radical.", "site_and_mechanism": "directly", "bonds_to_form": ["Ge49–Cl81"], "bonds_to_break": ["Cl81–C80"]}, "outcome": "One saddle was found on the path. The step's largest rise is from the path's end to the products apart.", "values": [{"quantity": "barrier", "definition": "The energy of the saddle less that of the adsorbed complex. The path itself starts 0.07 eV above the latter, and no barrier between those two was calculated.", "eV": {"r²SCAN+rVV10": 0.07, "HSE06-D3(BJ)": 0.18, "rev-vdW-DF2": 0.06, "RPBE": -0.13, "ωB97M-V on a cluster": null}, "agreement": "The slab's 3 methods with dispersion span 0.12 eV. RPBE, without dispersion, has the opposite sign to r²SCAN+rVV10.", "zero_point_term_to_add_eV": {"r²SCAN+rVV10": -0.02}}, {"quantity": "saddle's energy from the gas", "definition": "The energy of the saddle less that of the reactants apart. It's negative where the saddle lies below the gas's level.", "eV": {"r²SCAN+rVV10": -0.31, "HSE06-D3(BJ)": -0.3, "rev-vdW-DF2": -0.32, "RPBE": 0.19, "ωB97M-V on a cluster": -0.12}, "agreement": "The slab's 3 methods with dispersion agree on the sign, and span 0.02 eV, or 6% of r²SCAN+rVV10's value. RPBE, without dispersion, has the opposite sign to r²SCAN+rVV10.", "zero_point_term_to_add_eV": {"r²SCAN+rVV10": -0.01}}, {"quantity": "reverse barrier", "definition": "The energy of the saddle less that of the path's end.", "eV": {"r²SCAN+rVV10": 0.9, "HSE06-D3(BJ)": 0.94, "rev-vdW-DF2": 0.64, "RPBE": 0.82, "ωB97M-V on a cluster": 0.99}, "agreement": "The slab's 3 methods with dispersion span 0.30 eV, or 33% of r²SCAN+rVV10's value.", "zero_point_term_to_add_eV": {"r²SCAN+rVV10": 0.01}}, {"quantity": "largest rise", "definition": "Each method's own largest rise from one state to a later one, between the reactants and the products, among the states that it calculated. In r²SCAN+rVV10 it's from the path's end to the products apart.", "eV": {"r²SCAN+rVV10": 0.23, "HSE06-D3(BJ)": 0.28, "rev-vdW-DF2": 0.23, "RPBE": 0.32, "ωB97M-V on a cluster": 0.27}, "agreement": "The slab's 3 methods with dispersion span 0.05 eV, or 22% of r²SCAN+rVV10's value.", "zero_point_term_to_add_eV": {"r²SCAN+rVV10": 0.0}}, {"quantity": "adsorption energy", "definition": "The energy of the adsorbed complex less that of the reactants apart. It's negative where the gas binds, before it reacts. Only places near the reacting sites were searched.", "eV": {"r²SCAN+rVV10": -0.38, "HSE06-D3(BJ)": -0.48, "rev-vdW-DF2": -0.38, "RPBE": 0.32, "ωB97M-V on a cluster": null}, "agreement": "The slab's 3 methods with dispersion agree on the sign, and span 0.10 eV, or 26% of r²SCAN+rVV10's value. RPBE, without dispersion, has the opposite sign to r²SCAN+rVV10.", "zero_point_term_to_add_eV": {"r²SCAN+rVV10": 0.01}}, {"quantity": "reaction energy", "definition": "The energy of the products apart less that of the reactants apart. It's negative where the step releases energy. The surface after was relaxed from this path's end, and may not be in its lowest form.", "eV": {"r²SCAN+rVV10": -0.98, "HSE06-D3(BJ)": -0.96, "rev-vdW-DF2": -0.73, "RPBE": -0.79, "ωB97M-V on a cluster": -0.83}, "agreement": "The slab's 3 methods with dispersion agree on the sign, and span 0.25 eV, or 26% of r²SCAN+rVV10's value. RPBE, without dispersion, has the same sign as r²SCAN+rVV10.", "zero_point_term_to_add_eV": {"r²SCAN+rVV10": -0.02}}, {"quantity": "reaction energy before anything leaves", "definition": "The energy of the path's end less that of the reactants apart.", "eV": {"r²SCAN+rVV10": -1.21, "HSE06-D3(BJ)": -1.24, "rev-vdW-DF2": -0.97, "RPBE": -0.63, "ωB97M-V on a cluster": -1.11}, "agreement": "The slab's 3 methods with dispersion agree on the sign, and span 0.27 eV, or 22% of r²SCAN+rVV10's value. RPBE, without dispersion, has the same sign as r²SCAN+rVV10.", "zero_point_term_to_add_eV": {"r²SCAN+rVV10": -0.02}}, {"quantity": "desorption energy of what leaves", "definition": "The energy of the products apart less that of the path's end. It includes the surface's relaxation afterwards, and no barrier to it was searched for.", "eV": {"r²SCAN+rVV10": 0.23, "HSE06-D3(BJ)": 0.28, "rev-vdW-DF2": 0.23, "RPBE": -0.16, "ωB97M-V on a cluster": 0.27}, "agreement": "The slab's 3 methods with dispersion agree on the sign, and span 0.05 eV, or 22% of r²SCAN+rVV10's value. RPBE, without dispersion, has the opposite sign to r²SCAN+rVV10.", "zero_point_term_to_add_eV": {"r²SCAN+rVV10": 0.0}}], "rate_constants": {"about": "log₁₀ of rates in s⁻¹ over one saddle at one site, by harmonic transition-state theory. Each takes its method's energies, and r²SCAN+rVV10's quantum vibrations of the atoms that the zero-point terms cover, with those under 50 cm⁻¹ raised to that. The spread is that of the methods with dispersion. It isn't the whole error, since tunnelling, other paths, anharmonic motion and the other atoms' entropy are left out. None is given where a barrier is too low for the theory, or from a molecule that the method binds by under 3kT. They haven't been checked against measurements, and aren't rates of growth or etching.", "tables": [{"of": "From the gas over the saddle. It's for a free site and an ideal gas at 1 Torr, and holds while adsorbed molecules mostly desorb again. None is given where they would mostly fill the site.", "rates": [{"celsius": 25, "log10_per_second": {"r²SCAN+rVV10": null, "HSE06-D3(BJ)": null, "rev-vdW-DF2": null, "RPBE": -2.0, "ωB97M-V on a cluster": 3.2}}, {"celsius": 250, "log10_per_second": {"r²SCAN+rVV10": 4.5, "HSE06-D3(BJ)": 4.5, "rev-vdW-DF2": null, "RPBE": -0.2, "ωB97M-V on a cluster": 2.7}}, {"celsius": 600, "log10_per_second": {"r²SCAN+rVV10": 3.8, "HSE06-D3(BJ)": 3.7, "rev-vdW-DF2": 3.9, "RPBE": 0.9, "ωB97M-V on a cluster": 2.7}, "spread_in_decades": 1.2}]}, {"of": "From the adsorbed complex over the saddle. The molecule can desorb instead, so this doesn't rank gases by how readily they react. Another stretch of the step rises by more than this barrier, so the whole step can be slower.", "rates": [{"celsius": 25, "log10_per_second": {"r²SCAN+rVV10": 11.6, "HSE06-D3(BJ)": 9.8, "rev-vdW-DF2": 11.9, "RPBE": null}, "spread_in_decades": 2.1}, {"celsius": 250, "log10_per_second": {"r²SCAN+rVV10": 12.1, "HSE06-D3(BJ)": 11.1, "rev-vdW-DF2": null, "RPBE": null}}, {"celsius": 600, "log10_per_second": {"r²SCAN+rVV10": 12.3, "HSE06-D3(BJ)": 11.7, "rev-vdW-DF2": null, "RPBE": null}}]}, {"of": "Backwards from the path's end over the saddle. The molecule can desorb instead, so this doesn't rank gases by how readily they react.", "rates": [{"celsius": 25, "log10_per_second": {"r²SCAN+rVV10": -3.6, "HSE06-D3(BJ)": -4.3, "rev-vdW-DF2": 0.7, "RPBE": null, "ωB97M-V on a cluster": -5.1}, "spread_in_decades": 5.8}, {"celsius": 250, "log10_per_second": {"r²SCAN+rVV10": 2.9, "HSE06-D3(BJ)": 2.5, "rev-vdW-DF2": 5.4, "RPBE": null, "ωB97M-V on a cluster": 2.0}, "spread_in_decades": 3.4}, {"celsius": 600, "log10_per_second": {"r²SCAN+rVV10": null, "HSE06-D3(BJ)": 6.1, "rev-vdW-DF2": 7.8, "RPBE": null, "ωB97M-V on a cluster": 5.8}}]}]}, "notes": ["A separate search over sites and conformers found no product of this equation alone that lies more than 0.05 eV below this path's.", "ωB97M-V on a cluster gave no energy for the adsorbed complex. That calculation wasn't run."], "states": {"about": "All of these are r²SCAN+rVV10's, unless a key names another method. An atom's number is its place in the cell, and a bonded neighbour is any atom within about 1.3 times the sum of the covalent radii, which at a saddle can be a mere contact. Energies count from the surface before the step, with any arriving gas far away. An imaginary wavenumber is from DFT's curvature along a direction that the optimiser's model gave, so its size is roughly a lower limit. Stiff vibrations are the harmonic ones above 1300 cm⁻¹, of the atoms around the reacting bonds alone. An atom's moment is that within its Voronoi cell. A slab's gap and edges are those of the whole thin slab at its k-points, surface states and underside included, so they aren't the material's own. Those points omit Γ, so they can overstate even the slab's gap, and serve only to compare states. Where a molecule has no bound empty level, its LUMO is a state of its box. The dipole is the whole cell's, and is positive where its positive end is on top. Bader's charges are left out where their basins were doubtful, and on a slab with covalent bonds between like atoms, where their signs can mislead. Hirshfeld's are on another scale, and are usually several times smaller. ", "in_order": [{"state": "the surface before the step", "is": "a minimum", "stiff_vibrations_per_cm": [2075], "bonded_neighbours_Å": {"Ge49": "Ge41 2.46, Ge42 2.46, Ge52 2.52"}, "hirshfeld_charges_e": {"Ge49": 0.01}, "moments_muB": {"cell": 1.0, "Ge49": 0.58}, "gap_eV": {"r²SCAN+rVV10": 0.75, "HSE06-D3(BJ)": 1.09}, "band_edges_from_the_vacuum_eV": {"r²SCAN+rVV10": {"highest_filled": -4.93, "lowest_empty": -4.18}, "HSE06-D3(BJ)": {"highest_filled": -5.11, "lowest_empty": -4.02}}, "dipole_e_Å": -0.04}, {"state": "the arriving gas", "is": "a molecule of CCl₄", "lengths_Å": {"Cl81–C80": 1.77}, "bonded_neighbours_Å": {"C80": "Cl84 1.77, Cl83 1.77, Cl81 1.77, Cl82 1.77", "Cl81": "C80 1.77"}, "hirshfeld_charges_e": {"C80": 0.11, "Cl81": -0.03}, "homo_lumo_gap_eV": {"r²SCAN+rVV10": 5.34, "HSE06-D3(BJ)": 6.58}}, {"state": "the adsorbed complex", "is": "a minimum off the path, the lowest that was found with the gas whole, which may lie at another site", "energy_eV": -0.38, "lengths_Å": {"Cl81–C80": 1.78, "Cl82–Ge49": 3.63, "Cl81–Ge49": 3.68}, "stiff_vibrations_per_cm": [2071], "bonded_neighbours_Å": {"Ge49": "Ge42 2.46, Ge41 2.46, Ge52 2.51", "C80": "Cl83 1.77, Cl84 1.77, Cl82 1.78, Cl81 1.78", "Cl81": "C80 1.78", "Cl82": "C80 1.78"}, "hirshfeld_charges_e": {"Ge49": 0.0, "C80": 0.11, "Cl81": 0.03, "Cl82": 0.02}, "moments_muB": {"cell": 1.0, "Ge49": 0.55}, "gap_eV": {"r²SCAN+rVV10": 0.78, "HSE06-D3(BJ)": 1.12}, "dipole_e_Å": 0.03}, {"state": "the path's start", "is": "a minimum", "energy_eV": -0.31, "lengths_Å": {"Ge49–Cl81": 3.17, "Cl81–C80": 1.8}}, {"state": "the saddle", "is": "a saddle", "energy_eV": -0.31, "lengths_Å": {"Ge49–Cl81": 2.75, "Cl81–C80": 1.91}, "angles_deg": {"C80–Cl81–Ge49": 172}, "stiff_vibrations_per_cm": [2080], "bonded_neighbours_Å": {"Ge49": "Ge41 2.45, Ge42 2.45, Ge52 2.51, Cl81 2.75", "C80": "Cl84 1.75, Cl83 1.76, Cl82 1.76, Cl81 1.91", "Cl81": "C80 1.91, Ge49 2.75"}, "hirshfeld_charges_e": {"Ge49": 0.03, "C80": 0.09, "Cl81": -0.07}, "moments_muB": {"cell": 1.0, "Ge49": 0.41, "C80": 0.14}, "gap_eV": {"r²SCAN+rVV10": 0.68, "HSE06-D3(BJ)": 0.98}, "dipole_e_Å": -0.15}, {"state": "the path's end", "is": "a minimum", "energy_eV": -1.21, "lengths_Å": {"Ge49–Cl81": 2.19, "Cl81–C80": 3.13}, "stiff_vibrations_per_cm": [2089], "bonded_neighbours_Å": {"Ge49": "Cl81 2.19, Ge42 2.45, Ge41 2.45, Ge52 2.50", "C80": "Cl84 1.70, Cl83 1.71, Cl82 1.71", "Cl81": "Ge49 2.19"}, "hirshfeld_charges_e": {"Ge49": 0.1, "C80": 0.03, "Cl81": -0.16}, "moments_muB": {"cell": 1.0, "C80": 0.67, "Cl84": 0.11}, "gap_eV": {"r²SCAN+rVV10": 1.39, "HSE06-D3(BJ)": 1.75}, "dipole_e_Å": -0.22}, {"state": "the surface after the step", "is": "a minimum", "lengths_Å": {"Ge49–Cl81": 2.19}, "stiff_vibrations_per_cm": [2090], "bonded_neighbours_Å": {"Ge49": "Cl81 2.19, Ge42 2.45, Ge41 2.45, Ge52 2.51", "Cl81": "Ge49 2.19"}, "hirshfeld_charges_e": {"Ge49": 0.1, "Cl81": -0.17}, "gap_eV": {"r²SCAN+rVV10": 1.39, "HSE06-D3(BJ)": 1.75}, "band_edges_from_the_vacuum_eV": {"r²SCAN+rVV10": {"highest_filled": -5.22, "lowest_empty": -3.83}, "HSE06-D3(BJ)": {"highest_filled": -5.42, "lowest_empty": -3.67}}, "dipole_e_Å": -0.24}, {"state": "the leaving gas", "is": "a molecule of CCl₃", "bonded_neighbours_Å": {"C80": "Cl84 1.71, Cl83 1.71, Cl82 1.71"}, "hirshfeld_charges_e": {"C80": 0.02}, "moments_muB": {"molecule": 1.0, "C80": 0.68, "Cl82": 0.11, "Cl83": 0.11, "Cl84": 0.11}, "homo_lumo_gap_eV": {"r²SCAN+rVV10": 2.53, "HSE06-D3(BJ)": 3.22}}]}, "structures": {"about": "Positions in Å of the reacting groups and the atoms that hold them, with the vacuum along +z. The minima and saddles are r²SCAN+rVV10's. The slab is periodic in its plane, so two bonded atoms may be printed a cell apart.", "the path's start": "Ge41 4.32 4.17 14.02; Ge42 7.14 7.00 14.02; Ge49 6.19 5.13 15.29; Ge52 7.97 3.35 15.28; C80 3.54 6.74 19.17; Cl81 4.60 6.21 17.81; Cl82 1.85 6.49 18.70; Cl83 3.84 8.45 19.51; Cl84 3.91 5.77 20.60", "the saddle": "Ge41 4.32 4.16 14.01; Ge42 7.15 7.01 14.01; Ge49 6.19 5.12 15.25; Ge52 7.97 3.34 15.28; C80 3.68 6.29 18.98; Cl81 4.84 5.88 17.52; Cl82 2.02 6.09 18.41; Cl83 3.98 7.95 19.48; Cl84 4.03 5.17 20.28", "the path's end": "Ge41 4.30 4.15 14.02; Ge42 7.16 7.02 14.00; Ge49 6.21 5.11 15.21; Ge52 7.98 3.34 15.27; C80 3.36 6.16 19.27; Cl81 5.73 5.66 17.28; Cl82 2.07 5.84 18.19; Cl83 3.63 7.80 19.67; Cl84 3.69 4.99 20.46"}, "run_times": ["search for the step's paths with the learned potential PET-MAD and D3(BJ) (84 atoms): 1,103 s on 16 vCPUs (AMD EPYC).", "starts for a second search with the learned potential PET-MAD and D3(BJ) (84 atoms): 340 s on 8 vCPUs (AMD EPYC).", "searches for saddles and their ends with a learned potential, and not DFT (84 atoms): 57 s on one shared H100.", "single points on a second search's paths with the learned potential PET-MAD and D3(BJ) (84 atoms): 39 s on 4 vCPUs (Intel Xeon).", "search for the lowest product with the learned potential PET-MAD and D3(BJ) (84 atoms): 113 s on 16 vCPUs (AMD EPYC).", "first guesses at the step's saddles with the learned potential PET-MAD and D3(BJ) (84 atoms): 261 s on 16 vCPUs (AMD EPYC).", "relaxations with a learned potential, and not DFT (80 atoms): 12 s on one shared H100.", "checks of the proposed structures with the learned potential PET-MAD and D3(BJ) (84 atoms): 38 s on 8 vCPUs (Intel Xeon).", "single points of a molecule or a capped cluster in HSE06-D3(BJ), ωB97M-V, r²SCAN+rVV10, in a triple-zeta basis, in PySCF, 4 runs (4 to 14 atoms): 44 to 209 s each on 8 vCPUs (AMD EPYC, Intel Xeon).", "single points of a molecule or a capped cluster in HSE06-D3(BJ), ωB97M-V, r²SCAN+rVV10, in a triple-zeta basis, in PySCF, 2 runs (18 atoms): 564 to 684 s each on 16 vCPUs (Intel Xeon)."]}